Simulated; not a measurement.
{"formula": "HfZrMn4", "space_group": "R3m", "property": "magnetic moments under pressure", "method": {"name": "r²SCAN, from cells of slightly less and more volume with the shape and atoms relaxed, at 0 K", "program": "dft", "known_error": "In our tests of r²SCAN on three strongly magnetic metals, the net moment's fall with pressure was within 12% of the measured one in two of them, but three times too small in YFe₂, and in 29 crystals whose d ln m/d ln V was 1 or more, another meta-GGA found no magnetic order in half, and typically differed by a factor of two in the rest."}, "notes": ["r²SCAN can give V, Cr or Mn moments that are too large, or that the real metal lacks, and may then make it far too soft. In one test, on ten metals in which a third or more of the atoms were of those elements and had at least 1 μB, three bulk moduli were 24 to 43% below the measured ones, and the rest within 18%.", "The values leave out spin–orbit coupling.", "The remaining notes are on the crystal's structure and ground state.", "r²SCAN can give a metal moments that are too large, or that the real one lacks, and can choose the wrong order.", "r²SCAN's large moments on Mn made several metals' volumes over 5% too large in our tests."], "caution": "The crystal's structure or ground state is in some doubt; see the notes after the results.", "values": {"log_moment_slope_with_log_volume": 1.69, "hydrostatic_bulk_modulus_GPa": 72.9}, "structure": {"cell": {"a": 5.247, "c": 12.162}, "sites": [["Hf", "3a", 0, 0, 0], ["Zr", "3a", 0, 0, 0.2512], ["Mn", "3a", 0, 0, 0.6262], ["Mn", "9b", 0.1669, 0.8331, 0.4592]], "relaxed_in": "r²SCAN", "starting_structure": "a calculated one from the Open Quantum Materials Database"}, "ground_state": {"method": "r²SCAN", "program": "dft", "energy_above_hull_meV_per_atom": 41, "magnetic_order": "ferrimagnetic"}, "notes_on_the_results": {"notes": ["With 2% less and more volume (steps of 0.02 in ln V), and the shape and atoms relaxed, in the same magnetic order, the pressure changes by +1.46 and −1.46 GPa, which is a bulk modulus of 72.9 GPa. Each 1% of volume changes a by 0.32% and c by 0.36%.", "The integral of the spin density's size, which is 2.46 μB per atom, changes by −3.58% when squeezed and by +3.17% when stretched, so d ln m/d ln V is 1.69. The net moment changes by −0.093 and +0.075 μB per formula unit.", "The remaining notes are on the crystal's structure and ground state.", "The crystal's relaxation began in space group F-43m with 6 atoms in the primitive cell, and didn't keep that symmetry.", "Against the structure on which the magnetic orders were first compared, the lowest one's relaxation strains the crystal by up to 3.7%."]}, "run_times": {"this_property": ["r²SCAN relaxation in a fixed cell, 5 runs (6 atoms, 1,024 k-points, spin-polarised): from 11 s (1 step) to 42 s (3 steps) on 16 vCPUs, summing to 2.5 min."]}}